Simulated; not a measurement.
{"formula": "HfVSn4", "space_group": "I4/mcm", "property": "magnetic ground state among collinear orders", "method": {"name": "r²SCAN", "program": "dft", "known_error": "On metals of V to Ni other than oxides and halides in our tests, it told rightly whether a magnet has a net moment or is an antiferromagnet in 82 of 96, made strong magnets' net moments 14% too large on average, and gave moments to 13 of 22 that have no magnetic order. Its competing phases and elements may have used any of our builds. Put on one zero, their energies agreed within 0.13 meV per atom in nine of ten, but about one magnetic run in fifty ended in another state."}, "notes": ["The moments are spins alone, and a site's is that within a sphere whose radius is about 0.4 of its atom's shortest bond.", "The values with spin–orbit coupling rest on a further run, with no atom moved and the spins started along c. All the others leave it out.", "Moments that are too large can reverse the polarisation's sign, as they do in iron.", "r²SCAN puts grey tin, the reference for Sn, about 0.1 eV per atom too far below white tin, the metal (against the real difference in Mehl et al., arXiv:2010.07168). So a metal's formation energy can be about 0.1 eV too high for each Sn atom, as our fit to measured intermetallics also finds, with a wide scatter. That changes its energy above the hull only where elemental Sn is a competing phase.", "In our tests r²SCAN made most magnetic metals' net moments too large, a few by over half. A weak moment can be several times too large, and even a large one may not be real."], "caution": "Some of these results are doubtful; see the notes after them.", "structure": {"cell": {"a": 6.864, "c": 11.528}, "sites": [["Hf", "4c", 0, 0, 0], ["V", "4a", 0, 0, 0.25], ["Sn", "16l", 0.1575, 0.6575, 0.1372]], "relaxed_in": "r²SCAN", "starting_structure": "a calculated one from the Alexandria database"}, "values": {"magnetic_order": "ferromagnetic", "kind_of_order_is_decided_in_this_method": true, "net_moment_μB_per_formula_unit": 0.94, "magnetisation_T": 0.081, "site_moments_μB": {"Hf": -0.24, "V": 1.38}, "spin_polarisation_at_fermi_level_percent": -62, "with_spin_orbit": {"sizes_of_spin_moments_μB": {"Hf": 0.24, "V": 1.41}, "net_spin_moment_μB_per_formula_unit": 0.94}, "without_it_on_the_same_k_points": {"sizes_of_spin_moments_μB": {"Hf": 0.24, "V": 1.4}, "net_spin_moment_μB_per_formula_unit": 0.94}, "list_of_orders": [{"order": "parallel spins", "energy_meV_per_magnetic_atom": 0}, {"order": "spins opposed in none of the V–V pairs at 4.86 Å and half at 5.76 Å", "energy_meV_per_magnetic_atom": 15.8}, {"order": "spins opposed in none of the V–V pairs at 4.86 Å and all at 5.76 Å", "energy_meV_per_magnetic_atom": 31}, {"order": "spins opposed in half of the V–V pairs at 4.86 Å and none at 5.76 Å", "energy_meV_per_magnetic_atom": 47}, {"order": "spins opposed in all of the V–V pairs at 4.86 Å and none at 5.76 Å (1.0 μB on V)", "energy_meV_per_magnetic_atom": 52}]}, "ground_state": {"method": "r²SCAN", "program": "dft", "energy_above_hull_meV_per_atom": 105}, "notes_on_the_results": {"notes": ["By their coarse meshes of k-points, the list's energies can be several meV off.", "The polarisation is averaged over about 0.1 eV, and is negative since it favours the minority spin.", "This is the lowest state found from nine collinear starts. The list's distances and energies, per V, are from rougher runs with fewer k-points, on the structure relaxed from parallel spins. With the two compared states relaxed and with the full k-points, the best other state of short period (spins opposed in none of the pairs at 4.86 Å and all at 5.76 Å) lies 27 meV per V higher. An order that turns over less often, as with two layers up and two down, or unevenly, as with one spin in four, lies closer to parallel spins, at +14.1 meV per V with the full k-points, but isn't counted as the best other state. The list leaves out further states, from +66 up."]}}